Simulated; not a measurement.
{"formula": "CaNH", "space_group": "Pnma", "property": "relaxed structure and formation energy", "method": {"name": "r²SCAN", "program": "dft", "known_error": "On compounds other than oxides and halides in our tests, it missed measured formation enthalpies by 0.06 eV per atom and volumes by 1.6% on average. Its competing phases and elements may have used any of our builds. Put on one zero, their energies agreed within 0.13 meV per atom in nine of ten, but about one magnetic run in fifty ended in another state."}, "notes": ["A learned potential took the relaxation's first steps, and DFT finished it. No distortion of lower symmetry was looked for, except any that an order of spins or orbitals brings, so the crystal may be unstable against one.", "The hull is built from a list of measured and predicted phases of these elements, in the same method. Most of those were relaxed by a learned potential and then loosely by DFT, which in a few left the potential's cell as it was.", "The formation energy leaves out zero-point energy, which matters with so much hydrogen, and in our tests those of compounds rich in N–H bonds lay 0.06 to 0.19 eV per atom below their measured enthalpies.", "The formation energy is relative to fcc Ca, N₂ molecules and H₂ molecules.", "The gap in r²SCAN is typically 20 to 30% too narrow, by our tests."], "structure": {"cell": {"a": 5.058, "b": 4.823, "c": 6.039}, "sites": [["Ca", "4c", 0.2474, 0.25, 0.0661], ["N", "4c", 0.2488, 0.25, 0.4462], ["H", "4c", 0.2333, 0.25, 0.617]], "relaxed_in": "r²SCAN", "before_relaxation": {"source": "a calculated one from the Alexandria database", "space_group": "Pnma", "cell": {"a": 5.096, "b": 4.848, "c": 6.121}, "sites": [["Ca", "4c", 0.2443, 0.25, 0.0682], ["N", "4c", 0.2478, 0.25, 0.4452], ["H", "4c", 0.219, 0.25, 0.6136]]}}, "values": {"formation_energy_eV_per_atom": -0.926, "energy_above_hull_meV_per_atom": 0, "cohesive_energy_eV_per_atom": 3.99, "band_gap_eV": 1.95, "gap_is_direct": true, "least_direct_gap_eV": 1.95, "density_g_per_cm3": 2.48, "volume_Å3_per_atom": 12.28, "magnetic_order": "none", "dimensions_of_bonding": 3, "is_polar": false, "nearest_neighbours_Å": {"N–H": 1.03, "Ca–N": 2.3}, "neighbours": {"Ca": "5 N (1 at 2.30, 3 at 2.52 and 1 at 2.54 Å)", "N": "1 H at 1.03 Å and 5 Ca (1 at 2.30, 3 at 2.52 and 1 at 2.54 Å)", "H": "1 N at 1.03 Å"}, "shortest_distances_of_other_pairs_Å": {"Ca–Ca": 3.37}, "lowest_mixture_of_other_formulas": [{"formula": "Ca(NH2)2", "space_group": "P2_1/c", "share_of_atoms": 0.467, "formation_energy_eV_per_atom": -0.68, "structure_is_from": "the Materials Project"}, {"formula": "CaN", "space_group": "C2/m", "share_of_atoms": 0.267, "formation_energy_eV_per_atom": -0.856, "structure_is_by_analogy": true}, {"formula": "Ca2NH", "space_group": "R-3m", "share_of_atoms": 0.267, "formation_energy_eV_per_atom": -0.949, "structure_is_by_analogy": true}], "energy_above_that_mixture_meV_per_atom": -127}, "notes_on_the_results": {"notes": ["Through its 5 N, Ca shares edges with 6 Ca, and corners with 8 Ca (Ca–N–Ca 107 to 177°).", "The Ca₂NH in the mixture lies 4 meV per atom below a measured form, which is in space group Fd-3m (COD 4030718).", "Another structure of this formula, one built by analogy with a form of SrNH, in space group Pnma too, lies 1 meV per atom below the crystal, which counts as a tie, and its volume is about 8% smaller.", "No moments survive from a start with parallel spins.", "The band gap is direct, at Γ."]}, "run_times": {"relaxation_and_ground_state": ["The learned potential PET-MAD, first guess at the structure, which DFT may not use (12 atoms): 10 s on 4 vCPUs (AMD EPYC).", "r²SCAN single point (12 atoms, 72 k-points, spin-polarised): 13 s on 4 vCPUs (Intel Xeon).", "r²SCAN relaxation, 2 runs (12 atoms, 72 k-points): 13 s (5 steps) and 14 s (8 steps) on 4 vCPUs (Intel Xeon).", "r²SCAN relaxation (12 atoms, 240 k-points, 2 steps): 6 s on 16 vCPUs (Intel Xeon).", "r²SCAN single point with band energies, 2 runs (12 atoms, 72 k-points): 6 s (bands at 95 k-points) and 7 s (bands at 4 k-points) on 4 vCPUs.", "Together these used 5.8 vCPU-minutes."]}}